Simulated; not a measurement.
{"formula": "Ta4ZnSiC2", "space_group": "P-6m2", "property": "orbital make-up of the electronic states", "method": {"name": "r²SCAN, with Löwdin's projections of the states", "program": "our DFT code", "known_error": "In our tests on 61 crystals, our DFT code and VASP agreed within 0.05 eV on a centre and 1 point on a share nine times in ten, but another choice of orbitals often changes a share by 10 to 60% of itself, and typically moves a centre by 0.1 eV, or by 0.3 for an early metal's d and 0.7 for a metal's p."}, "notes": ["Our DFT code projects the states on free atoms' orbitals, made orthogonal by Löwdin's method, and our own script averages over energy, so counts and shares are approximate.", "A shell's centre is the mean energy of the middle 80% of its filled states, over all its element's atoms, and its marks are the means around their 10% and 90% points. Its count includes its share of the bonds, so a formally empty shell has one too.", "In our tests against measurement (in arXiv:1505.05245 and arXiv:2007.11150), r²SCAN put the d states of Zn and Cd 1.6 to 3.2 eV too high.", "Energies are from the Fermi level, and states are counted down to −17 eV. A shell may have gaps between its marks, so its centre is a mean and needn't be a level. Weight in a distant band can pull a mark far out, and the centre too.", "Densities of states are of both spins, and are converged to about 5%, except beside narrow peaks and in dips. Those at the Fermi level are averaged over about 0.1 eV, so beside a steep edge they take in its tail.", "The rest of the states lies in shells that aren't named, such as most elements' outer s, or in no orbital, as between the atoms. Most metals' empty p shells aren't projected on, so their neighbours' counts and shares take in part of that weight.", "These states are calculated without spin–orbit coupling, which would split Ta 5d."], "structure": {"cell": {"a": 3.175, "c": 12.829}, "sites": [["Ta", "2g", 0, 0, 0.3537], ["Ta", "2h", "1/3", "2/3", 0.1677], ["Zn", "1a", 0, 0, 0], ["Si", "1d", "1/3", "2/3", 0.5], ["C", "2i", "2/3", "1/3", 0.2579]], "relaxed_in": "r²SCAN", "starting_structure": "a calculated one from the Open Quantum Materials Database"}, "values": {"filled_shells": {"Ta 5d": {"electrons_per_atom": 4.0, "centre_eV": -3.5, "lower_mark_eV": null, "upper_mark_eV": -0.6}, "Zn 3d": {"electrons_per_atom": 9.9, "centre_eV": -6.99, "lower_mark_eV": -7.2, "upper_mark_eV": -6.7}, "Si 3p": {"electrons_per_atom": 2.9, "centre_eV": -3.61, "lower_mark_eV": -7.4, "upper_mark_eV": -0.8}, "C 2p": {"electrons_per_atom": 3.3, "centre_eV": -5.13, "lower_mark_eV": -6.9, "upper_mark_eV": -3.3}}, "states_at_the_fermi_level_per_eV_per_atom": 0.34, "mean_states_per_eV_per_atom_in_ranges_from_the_fermi_level": {"−1.5 to 0 eV": 0.42, "−0.3 to 0 eV": 0.39, "0 to 0.3 eV": 0.34, "0 to 1.5 eV": 0.36}, "shares_at_the_fermi_level_percent": {"Ta 5d": 75, "Si 3p": 16, "C 2p": 4, "Zn 3d": 1, "the rest": 5}, "states_at_the_fermi_level_per_eV_per_atom_of_its_element": {"Ta 5d": 0.51, "Zn 3d": 0.018, "Si 3p": 0.43, "C 2p": 0.051}}, "ground_state": {"method": "r²SCAN", "program": "our DFT code", "energy_above_hull_meV_per_atom": 120, "magnetic_order": "none"}, "notes_on_the_results": {"notes": ["Part of Ta 5d lies far down, among the s bands, which pull its lower mark down to −8.5 eV, so that isn't given as a value.", "Within 1.5 eV of the Fermi level the density of states, per eV and atom and averaged over about 0.1 eV, is highest (0.58) at −1.30 eV. It stays above half of that from −2.38 to −1.07 eV, which reaches beyond those 1.5 eV. Within 1.5 eV of the Fermi level it is lowest (0.23) at −0.90 eV."]}, "run_times": {"this_property": ["Our DFT code, r²SCAN single point with density of states (8 atoms, 507 k-points, 2,880-point k-mesh for the density of states): 41 s on 4 vCPUs (AMD EPYC)."]}}